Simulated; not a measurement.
{"formula": "LaRh2GeP", "space_group": "P4/nmm", "property": "plasma frequency and Fermi velocity", "method": {"name": "r²SCAN", "program": "The DFT code and BoltzTraP2 26.3.1", "known_error": "In our tests on 28 metals, its plasma frequencies missed the measured ones by 13% in the median and were mostly too high, most of all in the magnets Fe and FeSn, at 1.7 and 2.6 times the measured."}, "notes": ["BoltzTraP2 interpolated the bands from 288 irreducible k-points. The sums over the Fermi surface are at 300 K, without spin–orbit coupling. The plasma frequency is Drude's, unscreened. All electrons are taken to have one mean free path λ, which isn't calculated. Correlations that make electrons heavier are left out."], "structure": {"origin_choice": 2, "cell": {"a": 4.172, "c": 10.098}, "sites": [["La", "2c", 0.25, 0.25, 0.2497], ["Rh", "2a", 0.75, 0.25, 0], ["Rh", "2c", 0.25, 0.25, 0.6379], ["Ge", "2b", 0.75, 0.25, 0.5], ["P", "2c", 0.25, 0.25, 0.8693]], "relaxed_in": "r²SCAN", "starting_structure": "a calculated one, made by putting other elements into a structure from the Materials Project or the Crystallography Open Database and relaxing it with the learned potential PET-OMat"}, "values": {"plasma_frequency_eV": 3.72, "rms_fermi_velocity_1e5_m_per_s": 4.08, "resistivity_times_mean_free_path_1e-16_ohm_m2": 15.5, "lowest_plasma_frequency_eV": 2.22, "highest_plasma_frequency_eV": 4.27, "resistivity_times_mean_free_path_along_best_axis_1e-16_ohm_m2": 11.9, "resistivity_times_mean_free_path_along_worst_axis_1e-16_ohm_m2": 39.5}, "ground_state": {"method": "r²SCAN", "program": "dft", "energy_above_hull_meV_per_atom": 22, "magnetic_order": "none"}, "notes_on_the_results": {"notes": ["The plasma frequency is 4.27 eV in the ab plane and 2.22 along c, with a root mean square of 3.72. On their own k-mesh, these sums have 0.56 states per eV and atom at the Fermi level.", "The resistivity times λ is 11.9 × 10⁻¹⁶ Ω m² in the ab plane and 39.5 along c, with a harmonic mean of 15.5."]}, "run_times": {"this_property": ["r²SCAN single point with band energies (10 atoms, 256 k-points, bands at 50 k-points): 18 s on 4 vCPUs (AMD EPYC).", "r²SCAN single point with band energies, 4 runs (10 atoms, 256 k-points): from 9 s (bands at 126 k-points) to 15 s (bands at 320 k-points) on 16 vCPUs (AMD EPYC), summing to 49 s.", "BoltzTraP2, band interpolation and Boltzmann transport, 3 runs (10 atoms, 8 bands): from 3 s (50 irreducible k-points) to 4 s (288 irreducible k-points) on 4 vCPUs (AMD EPYC), summing to 10 s.", "Together these used 15 vCPU-minutes."]}}